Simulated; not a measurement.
{"formula": "IrWTe4", "space_group": "Cm", "property": "band gap and magnetic moments under pressure", "method": {"name": "r²SCAN+rVV10, from cells of slightly less and more volume with the shape and atoms relaxed, at 0 K", "program": "dft", "known_error": "In our tests of r²SCAN on nine mostly stiff crystals without moments, the gap's dE/d ln V was on average 1.0 eV from the measured one and its dE/dP 7 meV per GPa, though a soft crystal's error per GPa can be many times that, and those tests say nothing of a magnet's slopes."}, "notes": ["Its molecules, chains or layers are only weakly bound to one another, so the modulus, and any slope per GPa, is rough.", "The remaining notes are on the crystal's structure and ground state.", "The ground state's two gaps alone don't show whether spin–orbit coupling has inverted the bands.", "Without a U, the gap in r²SCAN+rVV10 of a compound with moments on an open d shell can be several times too narrow.", "With spin–orbit coupling a gap in r²SCAN+rVV10 is usually too narrow, unless the bands are inverted, so it needn't be nearer the real one than the gap without.", "The magnetic orders were compared without spin–orbit coupling, which is strong on W, and can change which is lowest.", "r²SCAN+rVV10 can choose the wrong magnetic order, or give one to a crystal that really has none."], "caution": "Some of these results are doubtful; see the notes after them.", "structure": {"cell": {"a": 13.766, "b": 3.792, "c": 6.224, "beta": 102.04}, "sites": [["Ir", "2a", 0, 0, 0], ["W", "2a", 0.4932, 0, 0.6096], ["Te", "2a", 0.1003, 0, 0.4264], ["Te", "2a", 0.3988, 0, 0.1587], ["Te", "2a", 0.6356, 0, 0.9555], ["Te", "2a", 0.855, 0, 0.6436]], "relaxed_in": "r²SCAN+rVV10", "starting_structure": "a calculated one from the Alexandria database"}, "values": {"gap_slope_with_pressure_meV_per_GPa": -186, "gap_slope_with_log_volume_eV": 5.88, "least_direct_gap_slope_with_log_volume_eV": 5.74, "log_moment_slope_with_log_volume": 0.49, "hydrostatic_bulk_modulus_GPa": 31.5}, "ground_state": {"method": "r²SCAN+rVV10", "program": "dft", "energy_above_hull_meV_per_atom": 90, "band_gap_eV": 0.34, "band_gap_with_spin_orbit_eV": 0.23, "magnetic_order": "antiferromagnetic"}, "notes_on_the_results": {"notes": ["With 1% less and more volume (steps of 0.01 in ln V), and the shape and atoms relaxed, in the same magnetic order, the pressure changes by +0.33 and −0.30 GPa, which is a bulk modulus of 31.5 GPa. Each 1% of volume changes a by 0.72%, b by 0.12% and c by 0.14%, and the angles too.", "The r²SCAN+rVV10 gap changes by −60 meV when squeezed and by +57 meV when stretched, so dE/d ln V is 5.88 eV and dE/dP is −186.4 meV per GPa.", "The least direct gap changes by −59 meV when squeezed and by +56 meV when stretched, so its dE/d ln V is 5.74 eV and its dE/dP is −182.1 meV per GPa.", "The integral of the spin density's size, which is 0.17 μB per atom, changes by −0.50% when squeezed and by +0.47% when stretched, so d ln m/d ln V is 0.49.", "Spin–orbit coupling may invert the bands, and these values, which leave it out, could then be far off.", "The remaining notes are on the crystal's structure and ground state.", "Against the structure on which the magnetic orders were first compared, the lowest one's relaxation strains the crystal by up to 1.7%."]}, "run_times": {"this_property": ["r²SCAN+rVV10 relaxation in a fixed cell, 11 runs (12 atoms, 144 k-points, spin-polarised): from 50 s (1 step) to 3.3 min (5 steps) on 16 vCPUs (Intel Xeon), summing to 19 min.", "r²SCAN+rVV10 single point with band energies, 3 runs (12 atoms, 144 k-points, spin-polarised): from 34 s (bands at 38 k-points) to 75 s (bands at 39 k-points) on 16 vCPUs (Intel Xeon), summing to 2.7 min.", "Together these used 5.9 vCPU-hours."]}}